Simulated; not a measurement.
{"formula": "CaGa2Te4", "space_group": "I-4", "property": "phonon spectrum", "method": {"name": "harmonic phonons by finite displacements in r²SCAN+rVV10", "program": "Our DFT code for the forces and phonopy 4.13 for the interpolation, with our own scripts for the force constants and sums", "known_error": "In our tests of r²SCAN, 11 of 136 crystals with a measured structure had an imaginary mode, and in 7 crystals whose lowest mode was at 20i to 73i cm⁻¹, VASP's lay within 9 cm⁻¹ of it."}, "notes": ["The force constants are from frozen waves at 4 distinct wavevectors, on a superlattice that is at least 13 Å across.", "The LO–TO splitting is from Born charges and ε∞ found by perturbation theory in our DFT code with r²SCAN.", "The optical frequencies at Γ are without the shift of the longitudinal modes.", "The zone's boundary is listed only where a wave doubles the cell.", "The dispersion's lines are in the reciprocal axes of the conventional cell, and run from Γ up to the wave that doubles the primitive cell. A point with * is interpolated, which is least sure for the lowest branches, and can make a real mode imaginary. At ζ = 0 the longitudinal modes have their shift for that direction. A mode with * that lies below the lowest calculated one may be the interpolation's own error.", "A negative frequency is an imaginary one.", "Wavevectors q are in the reciprocal axes of the conventional cell.", "The values leave out spin–orbit coupling.", "The remaining notes are on the crystal's structure and ground state.", "The gap in r²SCAN+rVV10 is typically 20 to 30% too narrow, by our tests.", "With spin–orbit coupling a gap in r²SCAN+rVV10 is usually too narrow, so it needn't be nearer the real one than the gap without."], "caution": "Some of these results are doubtful; see the notes after them.", "values": {"has_imaginary_modes": true, "most_imaginary_frequency_cm-1": -27, "most_imaginary_at": "q = (0, 0, 1)", "highest_frequency_cm-1": 238, "optical_frequencies_at_gamma_cm-1": [54, 54, 66, 74, 80, 80, 88, 116, 124, 141, 145, 145, 146, 207, 212, 212, 221, 221], "highest_longitudinal_frequency_at_gamma_cm-1": 238, "frequencies_at_zone_boundary_cm-1": {"q = (0, 0, 1)": [-27, 19, 19, 57, 57, 64, 69, 69, 72, 80, 129, 138, 139, 156, 159, 159, 210, 210, 215, 237, 237], "q = (1/2, 0, 1/2)": [-17, 31, 43, 51, 58, 64, 73, 77, 79, 91, 114, 120, 137, 145, 158, 168, 208, 212, 220, 224, 230], "q = (1/2, 1/2, 0)": [28, 31, 42, 47, 54, 58, 61, 69, 91, 92, 122, 129, 142, 147, 152, 164, 208, 216, 220, 222, 224]}, "dispersion_cm-1": {"(ζ, 0, 0)": {"ζ = 0": [0, 0, 0, 54, 54, 66, 74, 81, 82, 88, 116, 124, 141, 145, 146, 156, 207, 212, 219, 221, 238], "ζ = 1/4*": [-9, 21, 36, 46, 55, 67, 70, 77, 82, 91, 116, 118, 142, 143, 152, 161, 208, 212, 219, 221, 236], "ζ = 1/2*": [-24, 35, 40, 48, 54, 59, 70, 79, 81, 94, 117, 121, 137, 144, 158, 168, 209, 211, 216, 226, 235], "ζ = 3/4*": [-31, 29, 38, 50, 52, 57, 69, 71, 80, 90, 128, 131, 137, 146, 159, 167, 210, 210, 215, 233, 236], "ζ = 1": [-27, 19, 19, 57, 57, 64, 69, 69, 72, 80, 129, 138, 139, 156, 159, 159, 210, 210, 215, 237, 237]}, "(ζ, ζ, 0)": {"ζ = 0": [0, 0, 0, 54, 54, 66, 74, 81, 82, 88, 116, 124, 141, 145, 146, 156, 207, 212, 219, 221, 238], "ζ = 1/8*": [14, 17, 22, 50, 54, 67, 72, 79, 82, 90, 116, 121, 140, 145, 147, 161, 208, 213, 219, 221, 236], "ζ = 1/4*": [26, 30, 37, 47, 54, 59, 67, 73, 85, 95, 114, 122, 140, 147, 150, 166, 208, 213, 219, 221, 231], "ζ = 3/8*": [29, 37, 39, 47, 52, 57, 62, 69, 88, 96, 118, 126, 140, 146, 152, 166, 208, 215, 219, 222, 226], "ζ = 1/2": [28, 31, 42, 47, 54, 58, 61, 69, 91, 92, 122, 129, 142, 147, 152, 164, 208, 216, 220, 222, 224]}, "(0, 0, ζ)": {"ζ = 0": [0, 0, 0, 54, 54, 70, 74, 81, 81, 92, 116, 134, 145, 145, 146, 157, 212, 212, 217, 221, 221], "ζ = 1/4*": [12, 12, 17, 53, 53, 60, 76, 79, 79, 91, 118, 133, 148, 148, 148, 156, 212, 212, 216, 223, 223], "ζ = 1/2*": [21, 21, 29, 45, 52, 52, 75, 75, 77, 87, 123, 132, 149, 154, 154, 154, 212, 212, 215, 228, 228], "ζ = 3/4*": [-15, 22, 22, 54, 54, 55, 71, 71, 75, 83, 128, 133, 145, 156, 158, 158, 210, 210, 215, 234, 234], "ζ = 1": [-27, 19, 19, 57, 57, 64, 69, 69, 72, 80, 129, 138, 139, 156, 159, 159, 210, 210, 215, 237, 237]}}, "density_of_states": {"bin_width_cm-1": 20, "percent_of_modes": [2, 7, 15, 12, 9, 4, 8, 12, 5, 0, 14, 10], "percent_imaginary": 2.6}, "mean_frequency_cm-1": null, "zero_point_energy_meV_per_atom": null, "vibrational_entropy_J_per_K_mol_atoms": null, "isochoric_heat_capacity_J_per_K_mol_atoms": null}, "structure": {"cell": {"a": 7.114, "c": 9.066}, "sites": [["Ca", "2a", 0, 0, 0], ["Ga", "2b", 0, 0, 0.5], ["Ga", "2c", 0, 0.5, 0.25], ["Te", "8g", 0.2121, 0.2216, 0.3434]], "relaxed_in": "r²SCAN+rVV10", "starting_structure": "a calculated one from the Open Quantum Materials Database"}, "ground_state": {"method": "r²SCAN+rVV10", "program": "our DFT code", "energy_above_hull_meV_per_atom": 75, "magnetic_order": "none"}, "notes_on_the_results": {"notes": ["There are imaginary modes at 2 of the 4 wavevectors that were calculated. The lowest calculated mode is 27i cm⁻¹ at the zone-boundary point q = (0, 0, 1). It has 49% of its kinetic energy on Ca and 45% on Te. Ca moves furthest. So the crystal would distort at 0 K, unless zero-point motion prevents it. Heat can make such a structure stable, which harmonic phonons can't show.", "The sums over the modes don't count as values, since they need every mode to be real. With every imaginary mode, which is 2.6% of all, taken as a real one of the same size, the sums over the zone give a mean frequency of 120 cm⁻¹, a zero-point energy of 22.2 meV per atom, and at 298 K an entropy of 44.6 and a heat capacity of 24.1 J/(K·mol of atoms). The lowest gap in the spectrum runs from 169 to 207 cm⁻¹.", "The remaining notes are on the crystal's structure and ground state.", "Another structure of this formula, one built by analogy with a form of SrGa₂Te₄, in space group Cccm, lies 53 meV per atom below the crystal."]}, "run_times": {"this_property": ["Our DFT code, r²SCAN+rVV10 single point, 13 runs (7 atoms, 128 k-points): 10 to 54 s each on 4 vCPUs, summing to 7.2 min.", "Our DFT code, r²SCAN+rVV10 single point, 38 runs (14 atoms, 64 k-points): 11 to 38 s each on 16 vCPUs, summing to 15 min.", "Our DFT code, r²SCAN DFPT permittivity and Born charges with their ground state (7 atoms, 4×4×4 k-mesh, further k-points of its own for the field's response): 20 s on 16 vCPUs (Intel Xeon).", "phonopy, phonon spectrum and thermal properties from given force constants (7 atoms): 2 s on 4 vCPUs (Intel Xeon).", "phonopy, phonon density of states from given force constants (7 atoms): 1 s on 4 vCPUs (Intel Xeon).", "phonopy, phonon dispersion from given force constants (7 atoms): 2 s on 4 vCPUs (AMD EPYC).", "Together these used 4.5 vCPU-hours."]}}